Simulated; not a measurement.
{"formula": "Al2SiO5", "space_group": "Pnnm", "property": "a calculation that gave no result", "of": {"calculation": "a search for hops in a learned potential", "settings": {"ion": "Al", "by": "interstitial"}}, "method": {"name": "a search for hops in a learned potential, for the crystal as relaxed in r²SCAN", "program": "UPET 0.3.1, and the DFT code"}, "notes": ["The remaining notes are on the crystal's structure and ground state.", "The gap in r²SCAN is typically 20 to 30% too narrow, by our tests."], "structure": {"cell": {"a": 7.791, "b": 7.897, "c": 5.558}, "sites": [["Al", "4e", 0, 0, 0.2418], ["Al", "4g", 0.1297, 0.3612, 0], ["Si", "4g", 0.2462, 0.7484, 0], ["O", "4g", 0.0773, 0.1371, 0], ["O", "4g", 0.1029, 0.5999, 0], ["O", "4g", 0.4247, 0.6376, 0], ["O", "8h", 0.2298, 0.8666, 0.2396]], "relaxed_in": "r²SCAN", "starting_structure": "a measured one from the Crystallography Open Database"}, "ground_state": {"method": "r²SCAN", "program": "dft", "energy_above_hull_meV_per_atom": 0, "magnetic_order": "none"}, "notes_on_the_results": {"notes": ["No barrier is given for interstitial Al, since the search in the learned potential failed to reach the saddle of a hop that may decide the barrier, and a second search, in PET-OMat, gave no sound path either. So DFT had no sound path to calculate. The search ran in the learned potential PET-MAD, in a supercell of 64 atoms that repeats every 9.6 Å, with the crystal's lattice held. The interstitial and its saddles were then relaxed again in a cell of 320 atoms (15.7 Å), whose energies are given. The potential has no notion of charge. The interstitial is at (0.36, 0.07, 0.00), with 3 O at 2.10 to 2.27 Å and 1 Si at 2.75 Å. Energies are counted from the interstitial's lowest form. The lowest hops are one of 2.40 Å along ⟨210⟩, with its saddle at 0.88 eV (0.64 in the smaller cell); one in which 2 atoms move, but not in step, by 5.21 and 3.23 Å, at 2.44 eV (3.15 in the smaller cell); one in which 2 atoms move together, by 3.23 and 2.94 Å, at 2.57 eV (3.18 in the smaller cell). Of 23 candidate hops, 3 were followed to a saddle. As the potential relaxes them, without DFT, the hops that it followed to a saddle cross the crystal in all three directions at 2.44 eV, which fails a check and may be far off. That figure doesn't count as a value. Halfway along, and roughly relaxed by the potential in the smaller cell, one hop whose saddle wasn't reached lies at 0.26 eV. The search broke down there, so that is no result. Its band had its highest image at 4.93 eV when given up, which is no result either. The search was then repeated with PET-OMat as the potential. As the potential relaxes them, without DFT, the hops that it followed to a saddle cross the crystal in all three directions at 2.36 eV, which is at best an upper limit. That figure doesn't count as a value. Halfway along, and roughly relaxed by the potential in the smaller cell, one hop whose saddle wasn't reached lies at −0.51 eV (under the lowest form that was found). The search broke down there, so that is no result. Its band had its highest image at 2.45 eV when given up, which is no result either. Every barrier, place, length and energy here, but the perfect crystal's, comes from structures that the learned potential relaxed and DFT didn't. Fixed settings of the search for hops, unless a run says otherwise: BFGS relaxes the defect's forms to 0.015 eV/Å or for 150 steps, whichever comes first. Each hop is first relaxed halfway along, in up to 5 of the roomiest ways past the atoms in between. Only hops that may bear on a barrier, and a few more, get a band, by one of those ways. Another way gets one only if its middle lies below that band's top, so a lower way can be missed. A band starts with 5 to 9 images between its ends, and has springs of 1 eV/Å² and the improved tangent. FIRE moves it to 0.3 eV/Å or for 25 steps, and then, with its top image climbing and looser limits for the others, to 0.04 eV/Å or for 80 steps. A band that passes a resting place is split there. A top image that hasn't settled is then moved on its own, by BFGS. A hop is given up if its ends relax to other places, if over 0.12 eV/Å is left on its top image, or if an atom jumps over 2.2 Å between images. In a larger cell BFGS relaxes each form and saddle to 0.01 eV/Å or for 110 steps, with a saddle kept from moving along its band. Any band still running 120 minutes into the search is stopped, and so is any relaxation at 180 minutes. Within one search, any second potential only recalculates the energies, with no atom moved, and its figures aren't given here."]}, "run_times": {"this_calculation": ["The learned potential PET-MAD, relaxations and nudged elastic bands for an interstitial's hops, then single points of the smaller cell in PET-OMat (65 atoms, at least 3 paths, minima and saddles relaxed again with 321 atoms): 1.8 h on 16 vCPUs (AMD EPYC).", "The learned potential PET-OMat, relaxations and nudged elastic bands for an interstitial's hops, then single points of the smaller cell in PET-MAD (65 atoms, at least 8 paths, minima and saddles relaxed again with 321 atoms): 76 min on 16 vCPUs (AMD EPYC).", "Together these used 50 vCPU-hours."]}}